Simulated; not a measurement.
{"step": "NH3* + O* → NH2* + OH*", "face": "NbSi₂(10-12)", "about": "Part of a network of reactions for the thermal atomic layer deposition of NbSi2 on itself. The slab was cut from the crystal at rev-vdW-DF2's lattice (a = 4.810, c = 6.607 Å), and is 7.6 Å thick, with its lowest 52% of atoms held and Si outermost. In rev-vdW-DF2 it had the lowest surface energy, by only 1 to 3%, of 24 endings of 6 low-index faces that aren't polar, each in its smallest cell, at chemical potentials midway between those of the film's equilibria with its two neighbouring solids. In rev-vdW-DF2's tests of this slab with Cl, CO and an adatom, a finer k-mesh than the energies' moved an energy of adsorption by up to 0.006 eV (0.5%), a wider cell (where the site was the same) by 0.01 eV (1.0%), and more held layers by 0.03 eV (2.5%), where the percentages are of those energies' mean size.", "method": "Plane-wave PAW DFT in our DFT code. rev-vdW-DF2 made the structures and vibrations, from starts that learned potentials proposed, and r²SCAN+rVV10, optB88-vdW and RPBE are single points on those structures. optB88-vdW is close kin to rev-vdW-DF2, so their agreement shows little, and RPBE has no dispersion, so it binds large fragments too weakly. A star marks what is adsorbed. Each fragment is alone in its cell on a clean face, where a film that grows is crowded and rough. Energies are electronic, with no zero-point energy unless they say so. The slab is Nb27Si60, with its lowest 45 atoms held, in a cell of 1.53 nm² by 22.5 Å, with a dipole correction. Its k-mesh is 2×2 shifted for structures and 3×3 shifted for energies, which are extrapolated from a Gaussian smearing of 0.2 eV. Each energy had a search for lower electronic states. rev-vdW-DF2's also tested for a magnet, and the other methods have spin only where it found one. Wavenumbers are with the slab held still, so by the reduced mass the stretch of a bond to one of its atoms is too low, by up to about half where that atom is much the lighter. Reactants and products are each at their lowest found, and apart, from runs that aren't among those timed here. Atoms count as bonded within 1.22 times the sum of their covalent radii plus 0.1 Å, and hollows of different stacking aren't told apart.", "search": "The learned potential PET-MAD began 18 scans and 40 guesses with the bonds half made, and refined the lowest, which it also tried at 24 other places. Another learned potential climbed from 32 copies of the lowest tops. DFT tried 3 of the lowest paths, and a lower one may exist. Moves between sites and conformers are taken to be faster than the step. One calculator jumped between all these structures, which is the likely cause of any warning on its trajectory's energy.", "known_errors": ["Against 15 barriers of small molecules on Ru, Rh, Ir and NiAl, derived from measurements (three are those of functionals that match molecular beams, one of them RPBE), the mean absolute error was 0.41 eV (46% of the mean size) in rev-vdW-DF2, 0.50 (55%) in r²SCAN+rVV10, 0.35 (39%) in optB88-vdW and 0.16 (18%) in RPBE. On average rev-vdW-DF2 put the 7 from the gas 0.56 eV (77%) too low, the 5 splittings on the surface 0.29 eV (31%) too low and the 3 recombinations 0.28 eV (22%) too high. In rev-vdW-DF2, 29 differences between them of over 0.2 eV (0.87 on average) were 58% off, and 86% had the right sign. So rev-vdW-DF2 missed our pass mark (0.2 eV and 25%, with differences under 50% off and 85% right in sign). RPBE met it. Trends between faces are barely tested. No measured case had a halogen, a precursor or a large ligand, or was on Mo or a silicide.", "A random 162 steps were searched again on PET-MAD alone, about three times as hard and from another seed. In rev-vdW-DF2 its top was over 0.1 eV lower (about 14% of a typical barrier) in 24, and that much higher in 11. Only 10 of the lower ones were converged saddles that lead to the products, and those were at most 0.5 eV lower.", "As a test of the program alone, VASP made r²SCAN+rVV10 single points on the same structures for 1099 steps of smaller fragments without spin. Its barriers differed from our DFT code's by a mean 0.004 eV (0.6% of their mean size), and by at most 0.03."], "outcome": "The top is a saddle that was converged on DFT's forces, with a negative curvature along its mode. DFT relaxations from its two sides gave the structures before and after it. Those could stop at 0.05 eV/Å, so either may be a shelf and no true minimum.", "top_above_the_reactants_eV": {"rev-vdW-DF2": 0.68, "r²SCAN+rVV10": 0.57, "optB88-vdW": 0.76, "RPBE": 0.7, "range": "0.19 eV, 28% of their mean size (0.19 eV without RPBE)"}, "reaction_energy_eV": {"rev-vdW-DF2": -0.18, "r²SCAN+rVV10": -0.32, "optB88-vdW": -0.08, "RPBE": -0.17, "range": "0.24 eV, 128% of their mean size (0.24 eV without RPBE)", "signs": "agree"}, "rates": {"about": "By transition-state theory, at kT/h over the highest in free energy of the top and the two sides, with no tunnelling, diffusion or count of equivalent paths. Where two fragments meet, a constant is per site, and is to be multiplied by both coverages. The adsorbate's atoms vibrate harmonically on a rigid slab, with imaginary modes and those under 50 cm⁻¹ raised to that, which understates the entropy of what is loosely bound.", "°C": [200, 300, 400], "forward": {"rev-vdW-DF2_zero_point_change_to_the_top_eV": -0.13, "rev-vdW-DF2_prefactor_over_the_top_at_300_°C_per_s": "1.5e+12", "log10_rate_constant_per_s": {"rev-vdW-DF2": [6.3, 7.3, 8.0], "r²SCAN+rVV10": [7.5, 8.3, 8.9], "optB88-vdW": [5.4, 6.6, 7.4], "RPBE": [6.1, 7.1, 7.9], "range": [2.1, 1.7, 1.5], "range_without_RPBE": [2.1, 1.7, 1.5]}}, "backward": {"rev-vdW-DF2_zero_point_change_to_the_top_eV": -0.1, "rev-vdW-DF2_prefactor_over_the_top_at_300_°C_per_s": "4.8e+12", "log10_rate_constant_per_s": {"rev-vdW-DF2": [4.7, 6.1, 7.1], "r²SCAN+rVV10": [4.3, 5.8, 6.8], "optB88-vdW": [4.9, 6.2, 7.2], "RPBE": [4.5, 5.9, 6.9], "range": [0.6, 0.4, 0.4], "range_without_RPBE": [0.6, 0.4, 0.4]}}}, "in_rev-vdW-DF2": {"apart": {"NH3*": "N to 1 Nb", "O*": "O to 2 Nb and 1 Si", "NH2*": "N to 1 Nb and 1 Si", "OH*": "O to 1 Nb and 1 Si"}, "along_the_path": {"before": {"eV_against_the_top_on_the_structures_mesh": -0.26, "parting_N1–H3_Å": 1.05, "forming_H3–O5_Å": 1.86, "bonded": "N to 1 Si; O to 1 Nb and 1 Si"}, "top": {"eV_against_the_top_on_the_structures_mesh": 0.0, "parting_N1–H3_Å": 1.4, "forming_H3–O5_Å": 1.16, "bonded": "N to 1 Si; O to 1 Nb and 1 Si"}, "after": {"eV_against_the_top_on_the_structures_mesh": -0.02, "parting_N1–H3_Å": 1.69, "forming_H3–O5_Å": 1.04, "bonded": "N to 1 Si; O to 1 Nb and 1 Si"}}, "at_the_top": {"bonds_to_the_slab_Å": {"N1–Si(s)": [1.86], "O5–Si(s)": [1.69], "O5–Nb(s)": [2.33]}, "own_bonds_Å": {"N1–H2": 1.03, "N1–H4": 1.03, "H3–O5": 1.16}, "bader_charge_e": -1.53, "bader_charges_e": {"N1": -1.4, "H2": 0.37, "H3": 0.56, "H4": 0.37, "O5": -1.44}, "work_function_eV": {"clean": 4.98, "with_it": 4.55}, "d_band_centre_of_the_bonded_atoms_when_clean_eV": 0.59, "largest_move_of_a_slab_atom_Å": 0.52, "wavenumbers_cm-1": "621i 148 228 270 481 490 621 726 789 804 1309 1470 1521 3330 3411", "structure_Å": "N1 0.00 0.00 1.21; H2 0.16 0.74 1.90; H3 -1.32 0.10 0.77; H4 0.19 -0.90 1.67; O5 -2.31 0.36 0.21; Si(s) 0.91 0.27 -0.39; Nb(s) -2.96 -1.05 -1.53; Si(s) -2.03 1.75 -0.71"}}, "notes_on_the_results": {"doubts": ["O* moves an atom of the slab by 0.78 Å, so it doesn't simply lie on the face as that was cut."]}, "run_times": ["a search for a fragment's poses with the learned potential PET-MAD (91 atoms): 166 s on 16 vCPUs (AMD EPYC).", "a search for a step's saddles with the learned potential PET-MAD (92 atoms): 414 s on 16 vCPUs (AMD EPYC).", "rev-vdW-DF2 search for a saddle and its ends in our DFT code, with the learned potential PET-MAD choosing the steps (92 atoms): 582 s on 16 vCPUs (AMD EPYC).", "rev-vdW-DF2 relaxation of a slab in our DFT code (87 atoms): 33 s on 16 vCPUs (AMD EPYC).", "rev-vdW-DF2 single point on a slab in our DFT code, with a search for lower electronic states, 3 runs (87 to 92 atoms): 16 to 201 s each on 16 vCPUs (AMD EPYC).", "r²SCAN+rVV10 single point on a slab in our DFT code, with a search for lower electronic states, 2 runs (87 to 92 atoms): 126 to 136 s each on 16 vCPUs (AMD EPYC).", "optB88-vdW single point on a slab in our DFT code, with a search for lower electronic states, 2 runs (87 to 92 atoms): 36 to 50 s each on 16 vCPUs (AMD EPYC).", "RPBE single point on a slab in our DFT code, with a search for lower electronic states, 2 runs (87 to 92 atoms): 31 to 46 s each on 16 vCPUs (AMD EPYC, Intel Xeon).", "searches for saddles and their ends with a learned potential, and not DFT (92 atoms): 24 s on one shared H100.", "rev-vdW-DF2 force constants of an adsorbate by finite differences in our DFT code (92 atoms): 1,353 s on 16 vCPUs (Intel Xeon)."]}